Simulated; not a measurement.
{"material": "A free film of tetragonal (P4₂/nmc) HfO2 with (100) faces, 8 layers of cations thick, at its crystal's own lattice, with 1 × (HF taken up) on each face of the cell", "series": ["A free film of tetragonal (P4₂/nmc) HfO2 with (100) faces, 8 layers of cations thick, at its crystal's own lattice, with both faces ended alike. What changes is the ending.", "A free film of HfO2 with faces that come from the fluorite cube's {110}, 8 layers of cations thick, at its crystal's own lattice, with 1 × (HF taken up) on each face of the cell. What changes is the phase and its face.", "A free film of a compound in the phase tetragonal (P4₂/nmc) with (100) faces, 8 layers of cations thick, at its crystal's own lattice, with 1 × (HF taken up) on each face of the cell. What changes is the compound.", "A free film of tetragonal (P4₂/nmc) HfO2 with (100) faces, 8 layers of cations thick, at its crystal's own lattice, with n × (HF taken up) on each face of the cell. What changes is the number n."], "method": "Plane-wave PAW DFT in VASP 6.6.1, with static nuclei and a 600 eV cutoff, on a neutral periodic film of Hf16O32F2H2 with 14 Å of vacuum and a dipole correction. It was cut from the crystal's r²SCAN+rVV10 structure (indexed on a cell of 3.565, 3.565 and 5.157 Å at 90.0°, 90.0° and 90.0°), with a face of 5.157 × 7.131 Å at 90.0°. Energies are on a 2×1 k-mesh that is shifted off Γ. Levels are on a 2×2 one with Γ, which can miss a band's edge, and so are HSE06's energies, as differences from r²SCAN+rVV10's. One-shot HSE06 is HSE06's energy and levels on r²SCAN+rVV10's orbitals, without self-consistency. There is no vibrational energy, substrate or electrode. The learned potential PET-MAD, with an electrostatic term of ours, relaxed 423 arrangements of a face on 1 cut of the crystal, with the inside held, and then 42 whole films. It also relaxed 2 starts made from the forms that like films take at another thickness or strain, in a smaller cell or in a like compound. With steps from PET-MAD, r²SCAN+rVV10 relaxed 3 structures, and this is the lowest that keeps the phase. The others ended +0.05 and -0.24 eV from it. No larger cell was searched, and no other phase unless this film or a like one fell into it. Every atom was free, with no symmetry. The other functionals' values are single points on that structure and on its crystal's. By our own marks, a film keeps its phase if at most a twentieth of its middle layers' bonds break, as few are new, and as vectors they lie within 0.3 Å of the crystal's on average, and keep 40% of the differences between their lengths. A bond that moves by over 1.2 Å counts as broken.", "known_errors": ["We have no measured energy for this sort of ending.", "The crystals' ionisation energies in HSE06, one-shot or self-consistent, against 9 from photoemission on oxides and GaN: 7% off on average (our mark is 10%), and 3 are too large in size; the changes between them are 71% off (mark 50%), and 24 of 27 go the right way. This missed our marks.", "A search with twice the effort, from another seed, found a lower form, by over 0.02 J/m², in 3 of 34 films with an ending or moved ions that keep their phase. The largest gain was 0.09 J/m², or 8% of their mean surface energy.", "The records give the forms so found, but a film with no such start may have missed as much.", "With hydrogen on the faces, the levels depend on which of several nearly tied arrangements is lowest. In 33 of our first 94 watered films with several forms, those within 0.1 eV of each other differed by over 0.5 eV in the vacuum's step, and by up to 1.9 eV, or 30% of an ionisation energy.", "In PBEsol, Quantum ESPRESSO's energies for each area differ from VASP's by 1.1% on average, in 82 of our bare films.", "On average over the 348 of our bare HfO2 films that had both, one-shot HSE06 differs from self-consistent HSE06 by 0.3% in the energy for each area, +0.05 eV (+0.6%) in the ionisation energy and +0.13 eV (+2.5%) in the gap.", "Another code, our DFT code, with its own PAW files, puts the polar, antipolar and tetragonal crystals' r²SCAN+rVV10 energies over the monoclinic's within 2.1 meV per cation of VASP's, and within 3.5%."], "doubts": ["Some of these results are doubtful; see the notes after them."], "thickness_at_the_crystal's_density_nm": 1.43, "r²SCAN+rVV10_phase": "Of the 96 bonds that its middle has as cut, it has broken 2, and it has made 0 new. As vectors they lie 0.19 Å from the crystal's, and have 96% of the differences between their lengths. The coordination there is 6.6. So it keeps its phase. It is only metastable, as another film that was found lies 0.24 eV a cell (15 meV per cation) lower in r²SCAN+rVV10, at the same lattice. Of the 96 bonds that that one's middle has as cut, it has broken 6, and it has made 0 new. As vectors they lie 0.44 Å from the crystal's, and have 30% of the differences between their lengths. The coordination there is 6.5. So it has left its phase, as it was cut. Of the compound's crystals that we calculated, each turned and strained to fit, the nearest to its middle is tetragonal (P4₂/nmc), with the atoms a root-mean-square 0.28 Å off, and the next is cubic P-43m (the rhombohedral R3m phase before any strain), at 0.31 Å. That is no close fit.", "energies": {"about": "The film's energy over that of its crystal and the gases, for the area of its two faces, so it's their mean. The cell takes up 2 HF, as free molecules at 0 K.", "surface_energy_J_per_m2": {"r²SCAN+rVV10": 0.689, "r²SCAN": 0.47, "PBEsol": 0.437, "LDA": 0.542, "one-shot HSE06": 0.392, "HSE06": 0.388, "spread_as_percent_of_the_main_value": 44}, "the_compound's_usual_phase": "monoclinic (P2₁/c)", "the_film's_energy_over_that_phase's_crystal_and_the_gases_meV_per_cation": {"r²SCAN+rVV10": 325.6, "r²SCAN": 282.4, "PBEsol": 260.1, "LDA": 270.0, "one-shot HSE06": 267.9, "HSE06": 266.1}, "its_own_crystal's_part_of_that_meV_per_cation": {"r²SCAN+rVV10": 127.8, "r²SCAN": 147.5, "PBEsol": 134.8, "LDA": 114.6, "one-shot HSE06": 155.5, "HSE06": 154.7}, "coverage": "2.72 × (HF taken up) per nm²", "energy_of_the_change_from_the_bare_film_eV": {"for": "each (HF taken up)", "r²SCAN+rVV10": -2.186, "r²SCAN": -2.009, "PBEsol": -1.82, "LDA": -2.181, "one-shot HSE06": -1.8, "HSE06": -1.792, "methods_agree_on_the_sign": "yes"}}, "r²SCAN+rVV10_stress": {"about": "The film's stress beyond its crystal's, as the mean of its two faces. It's positive where a face would shrink, and x is along the cell's first axis.", "surface_stress_N_per_m": {"xx": -1.6, "yy": 2.6, "xy": 0.01}}, "levels_eV": {"the_top's_vacuum_over_the_bottom's": {"r²SCAN+rVV10": -0.01, "r²SCAN": -0.01, "PBEsol": -0.01, "LDA": -0.01, "HSE06": -0.01}, "about_the_edges": "Against the vacuum beside each face. The film's own edges are its last filled and first empty levels, wherever in the film they lie. The crystal's edges are those of the bulk, placed by the mean potential at the middle layers' cations, so they leave out surface states and confinement.", "the_film's_own_edges": {"r²SCAN+rVV10": {"top": {"ionisation_energy": 7.54, "electron_affinity": 2.64}, "bottom": {"ionisation_energy": 7.55, "electron_affinity": 2.66}, "gap": 4.9}, "one-shot HSE06": {"top": {"ionisation_energy": 8.29, "electron_affinity": 2.21}, "bottom": {"ionisation_energy": 8.31, "electron_affinity": 2.22}, "gap": 6.09}, "HSE06": {"top": {"ionisation_energy": 8.3, "electron_affinity": 2.34}, "bottom": {"ionisation_energy": 8.32, "electron_affinity": 2.35}, "gap": 5.97}}, "the_crystal's_edges": {"r²SCAN+rVV10": {"top": {"ionisation_energy": 7.62, "electron_affinity": 2.45}, "bottom": {"ionisation_energy": 7.63, "electron_affinity": 2.46}, "gap": 5.17}, "one-shot HSE06": {"top": {"ionisation_energy": 8.33, "electron_affinity": 1.98}, "bottom": {"ionisation_energy": 8.34, "electron_affinity": 2.0}, "gap": 6.34}, "HSE06": {"top": {"ionisation_energy": 8.36, "electron_affinity": 2.12}, "bottom": {"ionisation_energy": 8.37, "electron_affinity": 2.13}, "gap": 6.24}}}, "r²SCAN+rVV10_structure": {"about": "Coordinations are Hoppe's effective ones, with their weighted bond lengths. An anion's charge is Bader's, with its hydrogens'. A face's anions are those down to 1.2 Å under its outer layer of cations.", "space_group_within_0.05_A": "P1", "its_cut_leaves_two_like_faces": true, "the_crystal": {"coordination": 6.8, "bond_A": 2.143, "bader_charge_e": 2.67, "anions": ["8 O on 4 cations at 2.21 Å, -1.34 e"]}, "layers_of_cations_from_the_top": {"coordination": [5.8, 7.0, 6.6, 6.7, 6.6, 6.5, 6.9, 5.8], "bond_A": [2.073, 2.153, 2.135, 2.141, 2.138, 2.13, 2.152, 2.073], "bader_charge_e": [2.64, 2.67, 2.67, 2.67, 2.67, 2.67, 2.67, 2.64]}, "spacings_between_them_A": [1.45, 2.026, 1.638, 1.921, 1.642, 2.027, 1.448], "their_changes_from_the_crystal's_percent": [-18.6, 13.7, -8.1, 7.7, -7.9, 13.7, -18.8], "each_face's_anions_and_any_foreign_ones_inside": {"top": ["1 F on 1 cation at 1.93 Å, -0.72 e", "3 O on 3 cations at 2.09 Å, -1.30 e", "1 OH on 2 cations at 2.21 Å, -0.69 e"], "bottom": ["1 F on 1 cation at 1.93 Å, -0.72 e", "3 O on 3 cations at 2.09 Å, -1.30 e", "1 OH on 2 cations at 2.20 Å, -0.69 e"]}, "cell_A": [[5.157, 0.0, 0.0], [0.0, 7.131, 0.0], [0.0, 0.0, 30.0]], "fractional_positions": {"F": "0.9847 0.7128 0.7672; 0.5101 0.9640 0.2328", "H": "0.6724 0.4715 0.7416; 0.8319 0.7199 0.2587", "O": "0.7335 0.4254 0.7134; 0.3033 0.0130 0.7124; 0.8239 0.0100 0.7076; 0.2416 0.5047 0.7030; 0.8262 0.7260 0.6543; 0.3335 0.7681 0.6482; 0.3364 0.2376 0.6467; 0.8318 0.2579 0.6454; 0.2266 0.5015 0.5931; 0.7047 0.9812 0.5923; 0.7230 0.5080 0.5888; 0.1943 0.0022 0.5828; 0.3017 0.7434 0.5314; 0.8015 0.2445 0.5299; 0.8009 0.7520 0.5293; 0.3053 0.2581 0.5289; 0.1995 0.9949 0.4714; 0.6949 0.0031 0.4709; 0.6959 0.4928 0.4702; 0.1869 0.5083 0.4689; 0.3050 0.2496 0.4174; 0.7769 0.7569 0.4115; 0.7964 0.2310 0.4077; 0.2733 0.7562 0.4070; 0.6675 0.5078 0.3547; 0.1644 0.4887 0.3540; 0.1624 0.0189 0.3510; 0.6712 0.9766 0.3460; 0.2580 0.7546 0.2971; 0.6753 0.2602 0.2923; 0.1961 0.2658 0.2877; 0.7664 0.6766 0.2869", "Hf": "0.0777 0.7774 0.7066; 0.0676 0.2457 0.6986; 0.5689 0.0012 0.6574; 0.5274 0.5034 0.6512; 0.0109 0.7504 0.5885; 0.0228 0.2553 0.5850; 0.5015 0.9983 0.5328; 0.5118 0.5023 0.5315; 0.9877 0.7560 0.4691; 0.9957 0.2467 0.4671; 0.4713 0.5062 0.4148; 0.4934 0.0009 0.4119; 0.9717 0.7548 0.3491; 0.9303 0.2527 0.3425; 0.4323 0.4969 0.3015; 0.4204 0.0284 0.2935"}}, "notes_on_the_results": {"doubts": ["No barrier towards the lower film was calculated, so this one may only rest on a shoulder on the way there.", "The bare film leaves this phase, so the energy of the change from it includes that, and is only rough. "]}, "run_times": ["a crystal's r²SCAN+rVV10 relaxation in VASP, with steps from PET-MAD, 6 runs (12 atoms): 264 to 519 s each on 8 vCPUs (AMD EPYC).", "a search of the faces with the learned potential PET-MAD, 5 runs (48 to 52 atoms): 226 to 568 s each on 16 vCPUs (AMD EPYC, Intel Xeon).", "a film's r²SCAN+rVV10 relaxation in VASP, with steps from PET-MAD, 10 runs (48 to 52 atoms): 690 to 2,227 s each on 16 vCPUs (AMD EPYC, Intel Xeon).", "relaxations with the learned potential PET-MAD, 4 runs (48 to 52 atoms): 50 to 108 s each on 8 vCPUs (AMD EPYC).", "a film's single points in VASP, in r²SCAN+rVV10, r²SCAN, PBEsol and the LDA, with Bader's charges by critic2, 2 runs (48 to 52 atoms): 603 to 652 s each on 16 vCPUs (AMD EPYC).", "a film's one-shot HSE06 single point in VASP, after one in r²SCAN+rVV10, 2 runs (48 to 52 atoms): 631 to 639 s each on 16 vCPUs (AMD EPYC).", "a film's HSE06 single point in VASP, after one in r²SCAN+rVV10, 2 runs (48 to 52 atoms): 2,950 to 4,142 s each on 32 vCPUs (AMD EPYC).", "a crystal's single points in VASP, in r²SCAN+rVV10, r²SCAN, PBEsol and the LDA, with Bader's charges by critic2, 2 runs (12 atoms): 150 to 288 s each on 8 vCPUs (AMD EPYC).", "a crystal's one-shot HSE06 single point in VASP, after one in r²SCAN+rVV10, 3 runs (12 atoms): 135 to 212 s each on 8 vCPUs (AMD EPYC).", "a crystal's HSE06 single point in VASP, after one in r²SCAN+rVV10, 3 runs (12 atoms): 583 to 969 s each on 32 vCPUs (AMD EPYC).", "a crystal's r²SCAN+rVV10 relaxation in VASP, with steps from PET-MAD, 3 runs (12 to 24 atoms): 415 to 482 s each on 16 vCPUs (AMD EPYC).", "a crystal's single points in VASP, in r²SCAN+rVV10, r²SCAN, PBEsol and the LDA, with Bader's charges by critic2 (12 atoms): 176 s on 16 vCPUs (AMD EPYC).", "a molecule's r²SCAN+rVV10 relaxation in VASP, and its single points in the other functionals (2 atoms): 496 s on 16 vCPUs (AMD EPYC)."]}